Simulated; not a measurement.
{"formula": "Cd2ZnTe3", "space_group": "Cc", "property": "point defect", "of": {"defect": "Te on Zn's site"}, "method": {"name": "HSE06 supercell at one k-point, with the atoms held where r²SCAN+rVV10 left them after a search in PBEsol, and corrected for its size", "program": "VASP 6.6.1, with our DFT code for the band gap and the permittivities, and pydefect 0.10.1 for the correction", "known_error": "This sort of defect wasn't checked systematically, but donors' levels deeper than 0.1 eV were 0.3 eV from measured ones on average, and anion vacancies' 0.5 eV."}, "notes": ["Charges from +4 to −2 were calculated, in a supercell of 48 atoms whose images lie 11.9 Å apart. There, at one mean-value k-point, away from Γ, VASP relaxed 28 defect structures with PBEsol, and then, with r²SCAN+rVV10, the best at each charge that the defect held. A relaxation stops, often at its first step in the second functional, once it is predicted to gain under 4 meV more in the first or 8 meV in the second, and that gain is counted. One that runs out of steps may have up to 50 meV left. The size correction (after Kumagai and Oba) uses a static permittivity of 10.5 to 10.6 by axis.", "The remaining notes are on the crystal's structure and ground state.", "The gap in r²SCAN+rVV10 is typically 20 to 30% too narrow, by our tests.", "With spin–orbit coupling a gap in r²SCAN+rVV10 is usually too narrow, so it needn't be nearer the real one than the gap without."], "caution": "Some of these results are doubtful; see the notes after them.", "structure": {"cell": {"a": 7.791, "b": 13.542, "c": 7.771, "beta": 109.16}, "sites": [["Cd", "4a", 0, 0.0845, 0], ["Cd", "4a", 0.0022, 0.2542, 0.4994], ["Zn", "4a", 0.0006, 0.4203, 0.9987], ["Te", "4a", 0.1166, 0.4253, 0.3602], ["Te", "4a", 0.1208, 0.2601, 0.8823], ["Te", "4a", 0.1423, 0.0843, 0.3832]], "relaxed_in": "r²SCAN+rVV10", "starting_structure": "a calculated one from the Alexandria database"}, "values": {"host_band_gap_eV": 1.76, "stable_charges": [2, 1, 0, -2], "further_charges_may_be_stable": true, "transition_levels": [{"charges": "+2/+1", "above_valence_band_eV": 0.18, "below_conduction_band_eV": 1.58}, {"charges": "+1/0", "above_valence_band_eV": 0.54, "below_conduction_band_eV": 1.22}, {"charges": "0/-2", "above_valence_band_eV": 1.43, "below_conduction_band_eV": 0.33}]}, "ground_state": {"method": "r²SCAN+rVV10", "program": "our DFT code", "energy_above_hull_meV_per_atom": 4, "magnetic_order": "none"}, "notes_on_the_results": {"notes": ["VASP then ran HSE06 on five of the defect's structures and on the perfect cell, with the atoms held. Those are the states that were stable in r²SCAN or might become so, and the hybrid hasn't tested any other charge. The valence-band top is the perfect cell's highest level, moved by r²SCAN's step from its k-point to the true top, and the gap of 1.8 eV is HSE06's by our DFT code. These values leave out spin–orbit coupling, which narrows the ground state's gap by 0.26 eV.", "As the Fermi level rises through the gap, the defect's charge goes from +2 to +1, then 0, then −2. (+2/+1) lies 0.18 eV above the valence-band top and 1.58 eV below the conduction-band bottom. (+1/0) lies 0.54 eV above the valence-band top and 1.22 eV below the conduction-band bottom. (0/−2) lies 1.43 eV above the valence-band top and 0.33 eV below the conduction-band bottom. It takes more than one electron at once, but there the charge −1 lies 0.01 eV higher, so near that a negative U isn't shown.", "Counting from the valence-band top, the study from r²SCAN+rVV10's energies, in the same gap, has (+2/+1) at 0.13 eV; (+1/0) at 0.56 eV; (0/−1) at 1.31 eV; (−1/−2) at 1.39 eV.", "At a charge of +2, it has 4 Te at 2.91 to 3.00 Å, where Zn had 4 Te at 2.64 Å. At a charge of +1, with one unpaired electron and 84% of the atoms' spin on two Te, it has 4 Te at 2.90 to 3.32 Å, where Zn had 4 Te at 2.64 Å, and lies 0.8 Å off the site. At a charge of 0, it has 3 Te at 2.91 to 2.96 Å, where Zn had 4 Te at 2.64 Å (of which 1 Te is now 3.68 Å away), and lies 1.1 Å off the site. At a charge of −2, it has 1 Zn at 2.68 Å, 2 Te at 2.81 to 3.24 Å and 1 Cd at 2.90 Å, where Zn had 4 Te at 2.64 Å (of which 2 Te are now 3.77 to 3.84 Å away), and lies 2.0 Å off the site, and one Te atom has moved 1.7 Å away from the defect's site.", "That near the valence-band top, and at so high a charge, (+2/+1) may not lie in the gap at all, given the error of the correction for the cell's size.", "At a charge of −2 it has moved so far that it is really an interstitial beside a vacancy. Only the nearest neighbours are listed, so longer bonds may be left out."]}, "run_times": {"this_property": ["Our DFT code, r²SCAN single point, 2 runs (12 atoms): 16 s (3×3×3 k-mesh) and 49 s (108 k-points) on 4 vCPUs (AMD EPYC).", "Our DFT code, r²SCAN single point with band energies (12 atoms, 3×3×3 k-mesh, bands at 80 k-points): 20 s on 16 vCPUs (AMD EPYC).", "Our DFT code, r²SCAN single point with band energies, 2 runs (12 atoms): 19 s (3×3×3 k-mesh, bands at 5 k-points) and 30 s (60 k-points, bands at 4 k-points) on 4 vCPUs.", "Our DFT code, HSE06 single point (12 atoms, 36 k-points): 2.8 min on 16 vCPUs (AMD EPYC).", "Our DFT code, r²SCAN DFPT Γ-point phonons, permittivity and Born charges with their ground state (12 atoms, 4×4×4 k-mesh, 6×6×6 k-mesh for the density and further k-points of its own for the field's response): 3.5 min on 16 vCPUs (AMD EPYC).", "pydefect, finite-size charge corrections, 30 runs: 2 to 5 s each on 4 vCPUs, summing to 75 s.", "Its runs, timed or not, include those on the perfect crystal, and the semilocal search for the defect's structures."]}}